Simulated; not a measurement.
{"material": "amorphous Si₀.₉Hf₀.₁O₂ on monolayer WS₂", "family": "amorphous insulators on monolayer channels", "design": {"channel": "WS2", "host": "Si", "guest": "Hf", "share": 0.1, "nitrogen": 0}, "what": "one periodic stack of amorphous Si₀.₉Hf₀.₁O₂ and monolayer WS₂, with two interfaces", "formula": "Hf4W12H8O86S24Si37", "method": "A stack is periodic, with one perfect trigonal prismatic sheet of 12 formula units between the two faces of a film of the insulator. The film was melted and quenched alone by the learned potential PET-MAD, with every mass set to 25 u, and four hydrogens on each face, which extra anions balance (two H₂O in an oxide). Restraints kept it within 21 Å, the anions apart, and each hydrogen on an anion near its face. That potential, with D3's dispersion, laid the sheet on the film and set the stack's height. Then r²SCAN+rVV10 relaxed its atoms for up to about eight steps at Γ, and r²SCAN at one other k-point lined up the sheet and the film's middle by the potentials at their atoms. The insulator's edges are medians over 6 cells of the glass alone, which PET-MAD quenched and r²SCAN relaxed. They are from PBE0 with 1/ε∞ of exact exchange, in one snapshot of PET-MAD's zero-point and 300 K vibrations. The sheet is cut from the 2H crystal, as r²SCAN+rVV10 relaxes that. Its edges are the free sheet's in HSE06, each moved as spin–orbit coupling moves r²SCAN's. The code is our DFT code, but for the crystal, the spin–orbit shifts and the glass's ε∞, which are VASP's.", "check_against_measurements": {"summary": "This method failed its check, against 20 barriers for holes by photoemission on MoS₂ and WS₂ of one or more layers. A change of insulator was 1.31 eV off (root mean square), where 0.5 was allowed and predicting no change gives 1.28. The values were 1.0 eV off, and the worst, one each of TiO₂ and ZnO, 2.5 eV. Three changes of channel on silica were 0.95 eV off, against 0.57. Six conduction edges by internal photoemission were from 0.4 eV too low to 1.4 eV too high. These figures are from before hydrogen was tethered to the anions in the melt. The channel's gap, which the barrier for electrons subtracts, is unchecked, as are the density, the permittivity and the bonds.", "properties": {}}, "caveats": ["The barriers rest on the dipoles of the film's faces, which the potential and the assumed amount of hydrogen set, and the standard errors leave that out. The potential feels no long-range field, and nothing keeps a film unpolarised. So a stack's barriers are for the film's middle, between faces whose own can differ by 2 eV. An insulator that is grown on a sheet may meet it quite differently, and its screening of the sheet's gap isn't included.", "A stack has a gap if r²SCAN gives it over 0.3 eV at its one k-point. The others are averaged in, and the mean is unsound if they are the majority.", "By our own rule, a cell is partly crystallised if its cations' strongest Bragg peak is over half a perfect crystal's. Glassy ones have 0.15 to 0.4 of it, and some lie between.", "The hybrid's gaps of these glasses can miss those of real films by about 2 eV either way. Silica's is 9.9 eV against a measured 8.9 (Afanas'ev and Stesmans, 2000).", "The quick quench leaves defects in some films, such as molecules of water, or silicon with under four anions."], "against_photoemission": "This very pair wasn't compared. In the check's SiO₂ on monolayer WS₂, the barrier for holes is 0.97 eV above one group's measured value. In the check's SiO₂ on multilayer WS₂, the insulator's conduction edge over the channel's valence edge is 0.59 eV above one group's measured value, and the barrier for holes is 0.85 eV above one group's measured value. This design may miss by another amount.", "this_stack": {"electron_barrier_ev": 2.942, "hole_barrier_ev": 4.101, "r2scan_gap_at_one_k_point_ev": 2.451}, "mean_of_all_stacks": {"electron_barrier_ev": 2.865, "hole_barrier_ev": 4.177, "percent_with_a_gap": 87.5}, "partly_crystallised": false, "strongest_bragg_peak_of_the_cations": 0.175, "closest_pair_across_without_hydrogen": {"atoms": "S–O", "angstrom": 2.93}, "hydrogens_on_no_anion": 0, "oxygens_with_two_or_more_hydrogens": 1, "silicons_with_under_four_anions": 0, "quench_ps": 13.8, "structure_from_learned_potential": {"lattice_angstrom": [[10.97, 0.0, 0.0], [-5.485, 9.5, 0.0], [0.0, 0.0, 26.865]], "sites_fractional": [["W", 0.1692, 0.679, 0.0517], ["S", 0.8352, 0.3463, 0.9927], ["S", 0.8354, 0.3454, 0.1091], ["W", 0.3359, 0.0126, 0.0512], ["S", 0.0029, 0.6796, 0.9933], ["S", 0.0022, 0.6797, 0.1096], ["W", 0.1691, 0.1791, 0.0511], ["S", 0.8368, 0.8461, 0.9941], ["S", 0.8368, 0.8473, 0.109], ["W", 0.3352, 0.5129, 0.0522], ["S", 0.0028, 0.1794, 0.9927], ["S", 0.0022, 0.1817, 0.108], ["W", 0.5024, 0.8456, 0.0518], ["S", 0.1708, 0.514, 0.9931], ["S", 0.1678, 0.5121, 0.1099], ["W", 0.5028, 0.3458, 0.0517], ["S", 0.1693, 0.0126, 0.9929], ["S", 0.1697, 0.0133, 0.1092], ["W", 0.6684, 0.679, 0.0519], ["S", 0.3365, 0.3469, 0.994], ["S", 0.3349, 0.3449, 0.1097], ["W", 0.8358, 0.0135, 0.0511], ["S", 0.5008, 0.6783, 0.9944], ["S", 0.5033, 0.6803, 0.1103], ["W", 0.6688, 0.1794, 0.0508], ["S", 0.3361, 0.8452, 0.9935], ["S", 0.3362, 0.8466, 0.1099], ["W", 0.8358, 0.5126, 0.0514], ["S", 0.502, 0.1793, 0.993], ["S", 0.5028, 0.1789, 0.1093], ["W", 0.0039, 0.8462, 0.0515], ["S", 0.6687, 0.5133, 0.9935], ["S", 0.6696, 0.5133, 0.1099], ["W", 0.0028, 0.3476, 0.0506], ["S", 0.6684, 0.0114, 0.9929], ["S", 0.67, 0.0141, 0.109], ["Hf", 0.7764, 0.0704, 0.3335], ["O", 0.6937, 0.9487, 0.6372], ["Si", 0.3246, 0.8646, 0.7308], ["Si", 0.5298, 0.03, 0.8497], ["Si", 0.9646, 0.9284, 0.8112], ["O", 0.7515, 0.3634, 0.7818], ["O", 0.3254, 0.3735, 0.7856], ["O", 0.9179, 0.8385, 0.4471], ["O", 0.6854, 0.1684, 0.2928], ["O", 0.2451, 0.4947, 0.5513], ["O", 0.7294, 0.9057, 0.2153], ["O", 0.4323, 0.8927, 0.6389], ["Si", 0.3503, 0.9012, 0.5917], ["O", 0.6017, 0.8725, 0.3038], ["O", 0.2567, 0.9701, 0.6086], ["O", 0.6168, 0.3607, 0.5339], ["O", 0.9067, 0.0368, 0.6935], ["O", 0.5702, 0.4506, 0.6187], ["Si", 0.2856, 0.3953, 0.7297], ["O", 0.1814, 0.4964, 0.4566], ["O", 0.8869, 0.8376, 0.2613], ["Hf", 0.5954, 0.2751, 0.3068], ["O", 0.5396, 0.0973, 0.7935], ["O", 0.1219, 0.0067, 0.6861], ["O", 0.331, 0.6188, 0.6395], ["O", 0.426, 0.4923, 0.4256], ["Si", 0.5999, 0.7996, 0.2499], ["O", 0.367, 0.9464, 0.4486], ["O", 0.3642, 0.9688, 0.8671], ["O", 0.8469, 0.2309, 0.383], ["Si", 0.146, 0.3927, 0.506], ["Hf", 0.5318, 0.8042, 0.6725], ["Si", 0.727, 0.448, 0.7363], ["O", 0.4391, 0.5955, 0.3316], ["O", 0.5831, 0.4257, 0.2589], ["Si", 0.678, 0.8404, 0.8516], ["O", 0.2824, 0.0665, 0.3845], ["O", 0.3509, 0.008, 0.7045], ["O", 0.404, 0.7683, 0.3936], ["O", 0.2078, 0.3025, 0.4756], ["O", 0.87, 0.8552, 0.6191], ["O", 0.3331, 0.3948, 0.2822], ["O", 0.595, 0.9289, 0.8561], ["O", 0.9866, 0.2865, 0.5248], ["O", 0.6239, 0.7394, 0.8032], ["Si", 0.3288, 0.6469, 0.5773], ["O", 0.3108, 0.3107, 0.8768], ["Si", 0.9044, 0.1198, 0.5412], ["O", 0.9648, 0.0431, 0.5068], ["O", 0.2494, 0.8589, 0.7836], ["Si", 0.7078, 0.7122, 0.7583], ["O", 0.4366, 0.2107, 0.4633], ["Si", 0.9829, 0.8106, 0.3005], ["O", 0.4977, 0.7547, 0.565], ["O", 0.0453, 0.0683, 0.777], ["O", 0.4224, 0.4462, 0.6949], ["Si", 0.2794, 0.0162, 0.3276], ["O", 0.593, 0.3374, 0.7031], ["O", 0.5666, 0.4662, 0.345], ["O", 0.0518, 0.4983, 0.6502], ["O", 0.0123, 0.0465, 0.1971], ["O", 0.733, 0.03, 0.5376], ["Si", 0.8361, 0.8205, 0.3952], ["Si", 0.1984, 0.5844, 0.6801], ["O", 0.201, 0.37, 0.3718], ["O", 0.4721, 0.9818, 0.5493], ["O", 0.6431, 0.4631, 0.4424], ["O", 0.2048, 0.7248, 0.7006], ["Si", 0.9254, 0.5362, 0.646], ["Si", 0.689, 0.4639, 0.58], ["O", 0.1571, 0.2543, 0.7078], ["Si", 0.0167, 0.9343, 0.4919], ["O", 0.6756, 0.694, 0.4021], ["Si", 0.5983, 0.3234, 0.4756], ["O", 0.6821, 0.5545, 0.7592], ["Si", 0.0584, 0.0886, 0.7172], ["O", 0.4618, 0.8464, 0.7343], ["O", 0.2083, 0.5644, 0.3078], ["O", 0.8327, 0.9565, 0.3762], ["O", 0.0004, 0.6837, 0.2776], ["O", 0.8756, 0.8046, 0.7714], ["O", 0.6382, 0.1932, 0.8714], ["O", 0.8656, 0.5241, 0.7021], ["O", 0.6067, 0.0315, 0.3998], ["O", 0.532, 0.3371, 0.8261], ["O", 0.6458, 0.7451, 0.9011], ["O", 0.4397, 0.7639, 0.2322], ["Hf", 0.3813, 0.7575, 0.3224], ["O", 0.7993, 0.4286, 0.6091], ["Si", 0.7049, 0.2063, 0.4085], ["O", 0.3983, 0.1479, 0.297], ["Si", 0.4882, 0.3611, 0.667], ["Si", 0.3158, 0.0604, 0.4428], ["Si", 0.9114, 0.7583, 0.5866], ["O", 0.3613, 0.2118, 0.6501], ["O", 0.7003, 0.2558, 0.4648], ["O", 0.1258, 0.9624, 0.3044], ["Si", 0.5061, 0.5101, 0.2934], ["O", 0.2973, 0.1217, 0.8077], ["Si", 0.8543, 0.9872, 0.6371], ["O", 0.6544, 0.742, 0.707], ["Si", 0.2726, 0.0466, 0.6621], ["Si", 0.3653, 0.2846, 0.8238], ["O", 0.5892, 0.6483, 0.256], ["Si", 0.8911, 0.9769, 0.2393], ["Si", 0.577, 0.5273, 0.4036], ["O", 0.2507, 0.7383, 0.5704], ["O", 0.3246, 0.6117, 0.877], ["O", 0.9441, 0.1173, 0.5991], ["O", 0.6262, 0.2725, 0.3774], ["Si", 0.4765, 0.8991, 0.4304], ["O", 0.0826, 0.9055, 0.8415], ["Si", 0.248, 0.9626, 0.8257], ["O", 0.9085, 0.0911, 0.28], ["O", 0.5406, 0.8599, 0.4773], ["O", 0.0095, 0.8432, 0.5403], ["O", 0.2349, 0.5113, 0.7258], ["Si", 0.5679, 0.9114, 0.5345], ["O", 0.1782, 0.0141, 0.4752], ["O", 0.3108, 0.8878, 0.3213], ["O", 0.7717, 0.6263, 0.5625], ["Si", 0.2725, 0.4647, 0.3225], ["O", 0.9823, 0.6928, 0.6235], ["O", 0.9087, 0.7658, 0.3544], ["O", 0.8512, 0.9391, 0.8479], ["Si", 0.6223, 0.2586, 0.8172], ["Si", 0.2577, 0.4156, 0.4288], ["H", 0.6222, 0.4717, 0.2276], ["H", 0.4239, 0.8126, 0.2052], ["H", 0.0562, 0.6505, 0.2941], ["H", 0.074, 0.1464, 0.1998], ["H", 0.3349, 0.5302, 0.8822], ["H", 0.347, 0.2949, 0.9073], ["H", 0.7278, 0.7668, 0.9206], ["H", 0.3089, 0.6115, 0.8418]]}, "structure_after_r2scan": {"lattice_angstrom": [[10.97, 0.0, 0.0], [-5.485, 9.5, 0.0], [0.0, 0.0, 26.865]], "sites_fractional": [["W", 0.1753, 0.7334, 0.0517], ["S", 0.8421, 0.4006, 0.9929], ["S", 0.8419, 0.3999, 0.1099], ["W", 0.3425, 0.067, 0.0512], ["S", 0.009, 0.733, 0.993], ["S", 0.0087, 0.7342, 0.11], ["W", 0.1751, 0.2334, 0.0512], ["S", 0.8415, 0.8997, 0.993], ["S", 0.842, 0.8994, 0.1089], ["W", 0.3414, 0.567, 0.052], ["S", 0.0086, 0.2337, 0.9927], ["S", 0.0086, 0.2343, 0.1094], ["W", 0.5086, 0.9004, 0.0521], ["S", 0.1758, 0.5674, 0.9931], ["S", 0.1746, 0.5668, 0.1103], ["W", 0.5084, 0.3999, 0.0517], ["S", 0.1759, 0.0671, 0.9926], ["S", 0.1764, 0.0667, 0.1092], ["W", 0.6743, 0.733, 0.0516], ["S", 0.3423, 0.4014, 0.9934], ["S", 0.3413, 0.3994, 0.1101], ["W", 0.842, 0.067, 0.0513], ["S", 0.507, 0.7339, 0.994], ["S", 0.5083, 0.7333, 0.1106], ["W", 0.6754, 0.2337, 0.0512], ["S", 0.3425, 0.8996, 0.9933], ["S", 0.3415, 0.9006, 0.1102], ["W", 0.8423, 0.567, 0.0517], ["S", 0.5086, 0.2339, 0.9927], ["S", 0.5089, 0.2333, 0.1099], ["W", 0.0092, 0.9002, 0.0511], ["S", 0.6754, 0.5664, 0.9935], ["S", 0.6752, 0.5666, 0.1102], ["W", 0.0087, 0.4005, 0.0513], ["S", 0.6745, 0.0661, 0.9931], ["S", 0.6763, 0.068, 0.11], ["Hf", 0.7757, 0.0615, 0.3348], ["O", 0.6911, 0.9306, 0.6365], ["Si", 0.3234, 0.8446, 0.7304], ["Si", 0.5286, 0.0114, 0.8491], ["Si", 0.9594, 0.9072, 0.8117], ["O", 0.7516, 0.3468, 0.7823], ["O", 0.3186, 0.3523, 0.7872], ["O", 0.9225, 0.828, 0.4457], ["O", 0.6876, 0.1622, 0.2938], ["O", 0.244, 0.479, 0.5503], ["O", 0.7285, 0.9033, 0.2167], ["O", 0.4278, 0.8719, 0.6392], ["Si", 0.3462, 0.8837, 0.5925], ["O", 0.6009, 0.8655, 0.3055], ["O", 0.2517, 0.9511, 0.6101], ["O", 0.6136, 0.3506, 0.5343], ["O", 0.904, 0.0215, 0.6939], ["O", 0.5662, 0.432, 0.6203], ["Si", 0.2823, 0.3766, 0.7311], ["O", 0.1802, 0.4831, 0.4558], ["O", 0.8929, 0.8377, 0.2588], ["Hf", 0.5975, 0.268, 0.3072], ["O", 0.5401, 0.0785, 0.7925], ["O", 0.1193, 0.9881, 0.689], ["O", 0.3281, 0.5985, 0.6389], ["O", 0.4269, 0.4829, 0.4255], ["Si", 0.6013, 0.7948, 0.2515], ["O", 0.366, 0.9369, 0.4486], ["O", 0.3623, 0.9502, 0.8656], ["O", 0.8443, 0.2214, 0.3844], ["Si", 0.145, 0.3779, 0.5047], ["Hf", 0.5296, 0.784, 0.6714], ["Si", 0.7254, 0.4301, 0.7368], ["O", 0.4411, 0.5874, 0.3317], ["O", 0.5866, 0.4195, 0.2592], ["Si", 0.6688, 0.8148, 0.8512], ["O", 0.2786, 0.0585, 0.3857], ["O", 0.3499, 0.989, 0.7048], ["O", 0.4015, 0.7556, 0.3939], ["O", 0.2078, 0.2893, 0.4742], ["O", 0.8758, 0.8468, 0.6188], ["O", 0.3372, 0.389, 0.2808], ["O", 0.5971, 0.9136, 0.8562], ["O", 0.9855, 0.2713, 0.5234], ["O", 0.6215, 0.7237, 0.8005], ["Si", 0.3267, 0.6304, 0.5769], ["O", 0.3049, 0.2757, 0.8778], ["Si", 0.902, 0.1056, 0.5414], ["O", 0.961, 0.0251, 0.5082], ["O", 0.2466, 0.8363, 0.783], ["Si", 0.7065, 0.6946, 0.7568], ["O", 0.4342, 0.2016, 0.4639], ["Si", 0.9844, 0.8072, 0.2988], ["O", 0.4957, 0.7396, 0.5649], ["O", 0.037, 0.0505, 0.7788], ["O", 0.4204, 0.4273, 0.6969], ["Si", 0.2795, 0.009, 0.3289], ["O", 0.5909, 0.3179, 0.7041], ["O", 0.5693, 0.4588, 0.3451], ["O", 0.049, 0.4809, 0.6497], ["O", 0.007, 0.057, 0.1957], ["O", 0.7305, 0.0167, 0.5375], ["Si", 0.8375, 0.8116, 0.3946], ["Si", 0.196, 0.5649, 0.6797], ["O", 0.2041, 0.3598, 0.3707], ["O", 0.4687, 0.9666, 0.5505], ["O", 0.6436, 0.4535, 0.4426], ["O", 0.2032, 0.7059, 0.6998], ["Si", 0.9235, 0.5206, 0.6461], ["Si", 0.6859, 0.4501, 0.5811], ["O", 0.1538, 0.2359, 0.709], ["Si", 0.0156, 0.9193, 0.4922], ["O", 0.6772, 0.6854, 0.4025], ["Si", 0.5961, 0.3133, 0.476], ["O", 0.6806, 0.5369, 0.7594], ["Si", 0.0538, 0.0706, 0.719], ["O", 0.4607, 0.8262, 0.7333], ["O", 0.2093, 0.5546, 0.3071], ["O", 0.8333, 0.9484, 0.3773], ["O", 0.0038, 0.6819, 0.2752], ["O", 0.8742, 0.7879, 0.7699], ["O", 0.634, 0.1746, 0.8709], ["O", 0.8635, 0.5071, 0.7021], ["O", 0.6047, 0.0196, 0.4003], ["O", 0.5275, 0.3157, 0.8245], ["O", 0.6264, 0.7109, 0.8989], ["O", 0.4414, 0.7654, 0.2365], ["Hf", 0.3792, 0.7489, 0.3225], ["O", 0.7977, 0.4144, 0.6088], ["Si", 0.7007, 0.1946, 0.4092], ["O", 0.4005, 0.1396, 0.2985], ["Si", 0.4851, 0.3418, 0.6685], ["Si", 0.3142, 0.0507, 0.4437], ["Si", 0.9108, 0.7442, 0.5871], ["O", 0.3574, 0.1928, 0.6516], ["O", 0.6958, 0.2432, 0.4656], ["O", 0.1277, 0.9579, 0.3044], ["Si", 0.5101, 0.5042, 0.2933], ["O", 0.2935, 0.0993, 0.8044], ["Si", 0.8532, 0.9744, 0.6373], ["O", 0.6536, 0.7216, 0.7047], ["Si", 0.2685, 0.0277, 0.6639], ["Si", 0.3601, 0.2601, 0.8234], ["O", 0.5937, 0.6443, 0.2566], ["Si", 0.8915, 0.9766, 0.2389], ["Si", 0.5783, 0.5186, 0.4038], ["O", 0.2478, 0.7212, 0.5706], ["O", 0.3552, 0.6237, 0.8669], ["O", 0.9411, 0.1063, 0.5996], ["O", 0.6201, 0.2588, 0.3781], ["Si", 0.4737, 0.8871, 0.4305], ["O", 0.0798, 0.885, 0.8404], ["Si", 0.2448, 0.9416, 0.8245], ["O", 0.9096, 0.0853, 0.2821], ["O", 0.5365, 0.8474, 0.4777], ["O", 0.006, 0.8229, 0.5393], ["O", 0.2324, 0.4931, 0.7257], ["Si", 0.5655, 0.8977, 0.5349], ["O", 0.1784, 0.0032, 0.4773], ["O", 0.3093, 0.8793, 0.3241], ["O", 0.7665, 0.6135, 0.5651], ["Si", 0.2754, 0.4566, 0.3217], ["O", 0.981, 0.6778, 0.6239], ["O", 0.9064, 0.758, 0.352], ["O", 0.8436, 0.9085, 0.8496], ["Si", 0.6203, 0.2395, 0.8166], ["Si", 0.2584, 0.4043, 0.4278], ["H", 0.6167, 0.4554, 0.2261], ["H", 0.3924, 0.7231, 0.2058], ["H", 0.0473, 0.6388, 0.2937], ["H", 0.0896, 0.1418, 0.2065], ["H", 0.3633, 0.5412, 0.8728], ["H", 0.3524, 0.2689, 0.9069], ["H", 0.7065, 0.7176, 0.916], ["H", 0.2843, 0.594, 0.8413]]}, "definitions": "The barrier for holes is the channel's valence edge less the insulator's, and that for electrons is the insulator's conduction edge less the channel's. By our own rule, the glass's valence edge passes over one filled level for every 20 anions, which in oxides usually puts it 0.2 to 0.7 eV under the highest, and with nitrogen can put it further. Its conduction edge passes over up to as many empty levels that are spread over fewer than ten atoms.", "run_times": ["r²SCAN and HSE06 on the channel in our DFT code, 2 runs (3 to 12 atoms): 22 to 28 s each on 16 vCPUs (AMD EPYC, Intel Xeon).", "melt, quench and vibrations of the glass with PET-MAD, 6 runs (114 atoms): 2,569 to 2,647 s each on 4 vCPUs (AMD EPYC).", "r²SCAN relaxation of the glass in our DFT code, 6 runs (114 atoms): 123 to 323 s each on 16 vCPUs (AMD EPYC, Intel Xeon).", "levels of the glass in our DFT code, once with HSE06 and twice with dielectric-dependent PBE0, 6 runs (114 atoms): 223 to 369 s each on 16 vCPUs (AMD EPYC, Intel Xeon).", "melt and quench of the film with PET-MAD, 16 runs (135 atoms): 1,842 to 2,416 s each on 4 vCPUs (AMD EPYC).", "relaxation of the sheet on the film with PET-MAD and D3, 16 runs (171 atoms): 439 to 982 s each on 4 vCPUs (AMD EPYC).", "r²SCAN+rVV10 relaxation of the stack in our DFT code, 16 runs (171 atoms): 60 to 138 s each on 16 vCPUs (AMD EPYC, Intel Xeon)."]}